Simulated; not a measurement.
{"formula": "In2Ti2O7", "space_group": "C2/m", "property": "band gap", "method": {"name": "HSE06, without phonons or spin–orbit coupling, but for the values that name the coupling", "program": "dft", "known_error": "In our tests on 35 oxides of early transition metals to which it gave over 4 eV, HSE06's gap was always wider than the measured one, mostly an edge of absorption, by 1.0 eV on average."}, "notes": ["Coordinates of k are in the reciprocal axes of the conventional cell."], "structure": {"cell": {"a": 6.493, "b": 9.065, "c": 5.208, "beta": 100.72}, "sites": [["In", "4g", 0, 0.3117, 0], ["Ti", "4i", 0.2501, 0, 0.3994], ["O", "2c", 0, 0, 0.5], ["O", "4i", 0.429, 0, 0.7272], ["O", "8j", 0.2322, 0.1699, 0.2062]], "relaxed_in": "r²SCAN", "starting_structure": "a calculated one, made by putting other elements into a structure from the Materials Project or the Crystallography Open Database and relaxing it with the learned potential PET-OMat"}, "values": {"band_gap_eV": 4.86, "gap_type": "direct", "valence_top_at": "Γ", "conduction_bottom_at": "Γ", "least_direct_gap_eV": 4.86, "band_gap_with_spin_orbit_eV": 4.86}, "ground_state": {"method": "r²SCAN", "program": "dft", "energy_above_hull_meV_per_atom": 33, "band_gap_eV": 3.8, "magnetic_order": "none"}, "notes_on_the_results": {"notes": ["The valence bands are as high at the zone-boundary point k = (0.5, 0.5, 0), to within 0.01 eV.", "Spin–orbit coupling doesn't change the gap in r²SCAN on this structure, and so is taken not to change HSE06's."]}, "run_times": {"this_property": ["HSE06 single point with band energies (11 atoms, 36 k-points, bands at 5 k-points): 32 s on 16 vCPUs (AMD EPYC).", "r²SCAN+SOC single point with band energies (11 atoms, 64 k-points, with a search for the band edges): 70 s on 16 vCPUs (AMD EPYC).", "Together these used 27 vCPU-minutes.", "Of these, the runs added for a study of the band edges with spin–orbit coupling used 19 vCPU-minutes."]}}